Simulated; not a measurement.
{"conductor": "Al (fcc)", "space_group": "Fm-3m (225)", "shape": "a free-standing wire along [110]", "atoms_in_the_bare_cut's_repeat": "Al55", "nominal_diameter_nm_at_r²SCAN's_lattice": 1.98, "series": ["The wires of Al (fcc) along [110]"], "about": "The ballistic conductance counts the channels that are open along the current, with the atoms at rest. It's the most that this perfect periodic structure could pass, with ideal contacts, and isn't a resistivity: a real line conducts far less once it's longer than a mean free path, and roughness can scatter its surface's states most.", "method": "Plane-wave PAW DFT in VASP, in r²SCAN, PBEsol and RPBE, at 450 eV, with the datasets Al, about 11 Å of vacuum and no dipole correction. The structure is r²SCAN's, and in PBEsol and RPBE it's scaled evenly to that method's own bulk volume, without being relaxed again. The self-consistent run, which gives the work function, has a Gaussian smearing of 0.06 eV, and k-points that span 60 Å or more. In its fixed potential we took the bands and their slopes at 69 k-points in r²SCAN, on a mesh that is 3 times as fine near the Fermi level. Our own script then continued each level linearly across its cell of that mesh, found the chemical potential at 300 K, and averaged the number of open channels over the electrons' energies. The bulk's values are calculated likewise, along the same direction. The nominal diameter and cross-section are those of a cylinder that holds the conductor's atoms at the bulk's mean volume for an atom. The excess energy is at 0 K, over as much of the bulk crystal as its atoms make. 1 fΩ m² is 10⁻¹⁵ Ω m², and one quantum is 77.5 µS.", "structure_found_by": "Of the round cuts of about this diameter through the crystal, we took the one that breaks the fewest bonds for its girth, by a count of bonds and not by DFT. It keeps r²SCAN's bulk lattice along its axis, in the shortest repeat. PBEsol relaxed all its atoms, both as cut and from a shaken start with no symmetry. The shaken one ended no lower, to within 14 meV, so r²SCAN then relaxed the other. Longer repeats and other packings weren't searched, so it needn't be the lowest form, and a real wire might reconstruct or break up. r²SCAN's relaxation has 0.1 eV of smearing, and k-points that span 40 Å or more. With those it also tried a start with parallel moments and one with mixed signs. No moment of 0.1 μB stayed that lowers the cell by 3 meV, so the final runs start with no spin.", "tests": "Our sums gave free electrons' exact conductance within 1% in one, two and three dimensions, but they can miscount at a node or a small gap, usually upwards, unless the mesh there is very fine. Several metals' bulk conductances are within about 1% of those that a second code, our DFT code, gave by another method, and CoSi's and CuAl2's within 3%. A finer mesh moved most tested bulks' by at most about 1%. In six wires, of Cu, Ru, Mo, NiAl, CoSi and NbAs, a cutoff of 600 eV, 5 Å more vacuum or denser k-points in the self-consistent run moved r²SCAN's conductance by at most 1.3%, its excess energy by 0.2% and its work function by 0.09 eV (2%). Two other settings matter more. ", "lab_check": "The conductance hasn't been checked against measurements. The work functions missed our check, on 24 clean faces of ten elements, in films of 1.5 nm or more, against Derry, Kern and Worth's recommended values (as arXiv:1902.07811 quotes them). On average r²SCAN's were 0.28 eV (5.9%) off, PBEsol's 0.20 eV (4.2%) and RPBE's 0.41 eV (8.7%), mostly too low, where our mark was 5%. Their changes between faces were 38 to 43% off, against a mark of 35%, though about 89% had the right sign.", "results": {"r²SCAN": {"ballistic_conductance_along": {"[110]": {"in_quanta_of_2e2_over_h": 36.2, "per_area_of_the_cross_section_per_fOhm_m2": 0.907, "the_bulk's_per_fOhm_m2": 1.37, "over_the_bulk's": 0.66, "quanta_with_the_chemical_potential_shifted_by_eV": {"-0.2": 34.8, "-0.1": 34.7, "+0.1": 35.9, "+0.2": 38.7}, "conductivity_over_the_bulk's_if_all_states_had_one_lifetime": 0.385}}, "density_of_states_at_the_chemical_potential_per_eV_and_atom_of_the_conductor": 0.474, "the_bulk's_density_of_states": 0.375, "work_function_eV": 4.16, "excess_energy_eV_per_atom": 0.216, "excess_energy_per_nominal_surface_J_m2": 1.08}, "PBEsol": {"lengths_scaled_by": 1.0072, "ballistic_conductance_along": {"[110]": {"in_quanta_of_2e2_over_h": 39.6, "per_area_of_the_cross_section_per_fOhm_m2": 0.977, "the_bulk's_per_fOhm_m2": 1.46, "over_the_bulk's": 0.671, "quanta_with_the_chemical_potential_shifted_by_eV": {"-0.2": 33.4, "-0.1": 37.9, "+0.1": 37.3, "+0.2": 41.3}, "conductivity_over_the_bulk's_if_all_states_had_one_lifetime": 0.423}}, "density_of_states_at_the_chemical_potential_per_eV_and_atom_of_the_conductor": 0.491, "the_bulk's_density_of_states": 0.405, "work_function_eV": 4.15, "excess_energy_eV_per_atom": 0.223, "excess_energy_per_nominal_surface_J_m2": 1.1}, "RPBE": {"lengths_scaled_by": 1.0187, "ballistic_conductance_along": {"[110]": {"in_quanta_of_2e2_over_h": 39.1, "per_area_of_the_cross_section_per_fOhm_m2": 0.944, "the_bulk's_per_fOhm_m2": 1.44, "over_the_bulk's": 0.655, "quanta_with_the_chemical_potential_shifted_by_eV": {"-0.2": 34.5, "-0.1": 38.5, "+0.1": 36.2, "+0.2": 42.1}, "conductivity_over_the_bulk's_if_all_states_had_one_lifetime": 0.432}}, "density_of_states_at_the_chemical_potential_per_eV_and_atom_of_the_conductor": 0.49, "the_bulk's_density_of_states": 0.411, "work_function_eV": 4.04, "excess_energy_eV_per_atom": 0.178, "excess_energy_per_nominal_surface_J_m2": 0.86}}, "agreement_on_the_conductance_per_area": {"[110]": {"range_across_methods_as_percent_of_their_mean": 7, "it_is": "below the bulk's in every method"}}, "inside_the_wire": {"about": "In r²SCAN. The shares of the conductance along [110] weigh each state by its projections on the atoms' spheres, which favour d orbitals.", "a_bond_joins_atoms_of_the_ideal_cut_within_A": 3.38, "percent_of_the_bulk's_bonds_lost": 13, "mean_change_in_a_bond's_length_percent": -0.3, "widest_distance_across_between_nuclei_A": 19.5, "percent_of_atoms_that_lost_a_bond": 42, "percent_of_the_conductance_on_those": 44}, "structure_in_r²SCAN": {"repeat_A": [[2.8202, 0.0, 0.0]], "currents'_directions": {"[110]": [1.0, 0.0, 0.0]}, "atoms_A": [["Al", 0.0, 6.444, 14.198], ["Al", 0.0, 8.093, 11.865], ["Al", 1.41, 8.858, 14.156], ["Al", 1.41, 5.691, 11.916], ["Al", 1.41, 7.228, 16.479], ["Al", 1.41, 10.505, 11.845], ["Al", 1.41, 4.026, 14.22], ["Al", 1.41, 7.307, 9.579], ["Al", 0.0, 9.632, 16.441], ["Al", 0.0, 11.27, 14.124], ["Al", 0.0, 4.802, 16.499], ["Al", 0.0, 9.716, 9.55], ["Al", 0.0, 3.264, 11.918], ["Al", 0.0, 4.884, 9.627], ["Al", 0.0, 8.022, 18.782], ["Al", 0.0, 12.941, 11.825], ["Al", 1.41, 12.076, 16.431], ["Al", 1.41, 5.623, 18.791], ["Al", 1.41, 12.151, 9.561], ["Al", 0.0, 1.602, 14.224], ["Al", 0.0, 6.503, 7.292], ["Al", 1.41, 2.36, 16.509], ["Al", 1.41, 8.91, 7.246], ["Al", 1.41, 10.446, 18.727], ["Al", 1.41, 2.444, 9.619], ["Al", 1.41, 13.697, 14.128], ["Al", 1.41, 0.866, 11.918], ["Al", 1.41, 4.084, 7.365], ["Al", 0.0, 3.192, 18.757], ["Al", 0.0, 11.307, 7.281], ["Al", 0.0, 12.876, 18.699], ["Al", 0.0, 14.481, 16.429], ["Al", 0.0, 6.478, 21.121], ["Al", 0.0, 14.633, 9.59], ["Al", 1.41, 8.873, 21.087], ["Al", 1.41, 15.398, 11.86], ["Al", 0.0, -0.125, 16.462], ["Al", 0.0, 8.038, 4.919], ["Al", 0.0, 0.004, 9.621], ["Al", 0.0, 1.632, 7.318], ["Al", 1.41, -0.864, 14.191], ["Al", 1.41, 5.651, 4.977], ["Al", 1.41, 4.07, 21.093], ["Al", 1.41, 13.804, 7.329], ["Al", 0.0, 11.275, 21.041], ["Al", 0.0, 16.155, 14.139], ["Al", 1.41, 0.668, 18.718], ["Al", 1.41, 10.43, 4.915], ["Al", 0.0, -1.578, 11.895], ["Al", 0.0, 3.249, 5.069], ["Al", 1.41, 15.348, 18.745], ["Al", 0.0, 1.627, 20.959], ["Al", 0.0, 12.862, 5.071], ["Al", 1.41, 16.897, 16.42], ["Al", 1.41, 13.673, 20.981]]}, "run_times": ["r²SCAN relaxation of a bulk crystal, in VASP, 2 runs (1 atoms): 12 to 28 s each on 16 vCPUs (AMD EPYC).", "r²SCAN bands of a bulk crystal, in VASP (1 atoms): 173 s on 16 vCPUs (AMD EPYC).", "PBEsol relaxation of a bulk crystal, in VASP, 2 runs (1 atoms): 6 to 7 s each on 16 vCPUs (AMD EPYC).", "PBEsol bands of a bulk crystal, in VASP (1 atoms): 65 s on 16 vCPUs (AMD EPYC).", "RPBE relaxation of a bulk crystal, in VASP, 2 runs (1 atoms): 6 to 8 s each on 16 vCPUs (AMD EPYC).", "RPBE bands of a bulk crystal, in VASP (1 atoms): 56 s on 16 vCPUs (AMD EPYC).", "PBEsol relaxation of a wire, in VASP, 2 runs (55 atoms): 649 to 919 s each on 32 vCPUs (Intel Xeon).", "r²SCAN relaxation of a wire, in VASP (55 atoms): 1,840 s on 32 vCPUs (Intel Xeon).", "r²SCAN single point of a wire, in VASP, 2 runs (55 atoms): 1,302 to 1,442 s each on 32 vCPUs (AMD EPYC, Intel Xeon).", "r²SCAN bands of a wire, in VASP (55 atoms): 3,564 s on 32 vCPUs (Intel Xeon).", "r²SCAN single point of a bulk crystal, in VASP (1 atoms): 85 s on 16 vCPUs (AMD EPYC).", "PBEsol bands of a wire, in VASP (55 atoms): 2,416 s on 32 vCPUs (Intel Xeon).", "PBEsol single point of a bulk crystal, in VASP (1 atoms): 26 s on 16 vCPUs (AMD EPYC).", "RPBE bands of a wire, in VASP (55 atoms): 3,015 s on 32 vCPUs (AMD EPYC).", "RPBE single point of a bulk crystal, in VASP (1 atoms): 42 s on 16 vCPUs (AMD EPYC)."]}